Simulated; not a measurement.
{"material": "amorphous TeO₂", "defect": "H in place of O", "method": "These results are calculated by density functional theory, in the hybrid HSE06 unless a key names another functional. The film is modelled by 6 periodic cells, with no surface, which were chosen from 8 for a low energy and a wide gap. First the learned potential PET-MAD-S 1.6 quenched them from the melt at about 50 K/ps, with springs to keep hot anions from pairing. r²SCAN then aged each by keeping whichever of over 100 local disturbances lowered it, and r²SCAN+rVV10 relaxed it to zero stress. Plain r²SCAN then relaxed its atoms once more. Each site is a random O atom of a cell. The film only relaxes about the defect, and isn't melted or annealed with it, so an impurity that was there during growth may be bonded otherwise. Our plane-wave PAW DFT code relaxed each charge at fixed volume and spin, first in r²SCAN (500 eV) from distorted starts and from the neighbouring charges' structures, and then in HSE06 (450 eV) from the best of those, at Γ. Spin–orbit coupling and zero-point motion are left out. Charged cells have Kumagai and Oba's correction, and vertical levels that of Gake et al., both in our own code, with the film's dielectric constants from perturbation theory in r²SCAN, at Γ in one to three of its cells.", "known_error": "In our tests, mostly on vacancies, H and main-group guests in oxides and nitrides, a site's thermodynamic level in HSE06 moved by 0.05 eV in VASP at the same structures (root mean square), by 0.2 in a cell four times as large, and by 0.2 with 60% more starts, which moved a mean of six sites by 0.1. Most hardly moved, and a few by 1 eV or more. Those starts moved HSE06's vertical levels by 0.4 eV, and formation energies in both HSE06 and r²SCAN by 0.2, apart from two sites in Si₃N₄. Where we compared them, HSE06's gaps of such cells lay from about 1.5 eV under measured ones (SiO₂ and AlN) to about 1 over (Nb₂O₅), so whether a level near an edge is in a real film's gap isn't settled.", "check_against_measurements": "In HSE06, eleven vertical levels in amorphous oxides were 0.9 eV from measured absorption, photoemission and detrapping energies (root mean square), which misses our bar of 0.6, though an absorption also has the attraction that these leave out. The error in a change was 1.2 eV, against 2.1 for predicting none. HSE06's thermodynamic levels in two silicate glasses failed against redox potentials in melts: under 80% of pairs were in order, and changes were worse than predicting none. A melt compensates each charge and these cells don't, and the errors follow the defect's charge, by about 1 eV for each unit.", "definitions": "A level is the Fermi level at which two relaxed charges are equal in energy, whatever barrier lies between them. A vertical level keeps the atoms of its first charge, and has no attraction between electron and hole. Each method's edges are its own highest filled and lowest empty levels of the same cell with nothing added. They can be tail states, and they and the film's own traps can lie on the miscoordinated atoms that a fast quench leaves. U is the level at which a charge gains an electron less that at which it loses one. It is given only at sites where every carrier is on or beside the defect, so its mean needn't be the difference of the mean levels. A carrier counts as spread if under about half of it lies in a sphere of 15 atoms' volume. So small a cell can't hold a shallow, hydrogen-like state. A state with no unpaired electron is spin-restricted. Each method has its own state of each charge, which is the lowest that it found, except that one with a spread carrier has to be 0.7 eV lower to count, and one with a carrier trapped elsewhere 0.5 eV. Charges that weren't tried can be lower, as the film itself can trap further carriers. A bond is any contact within 0.45 Å of the covalent radii's sum that no third atom bridges at over 80°. Formation energies have the Fermi level at the method's own valence edge, and exchange atoms with H₂ molecules and O₂ molecules. They leave out what the glass itself gained, where undoing the defect shows a gain. An atom's spin or share is that in its Voronoi cell.", "charges_tried": ["+1", "0", "−1"], "site": "5 of 6", "place_angstrom": [6.36, 7.55, 6.19], "bonds_of_the_O_that_was_there_in_r2scan": "Te at 1.97, Te at 1.98 Å", "the_host_cells_atoms_by_number_of_bonds_in_r2scan": {"O": {"1": 1, "2": 65, "3": 2}, "Te": {"3": 4, "4": 25, "5": 5}}, "structure_before_relaxing_made_from_the_r2scan_host": {"lattice_angstrom": [[12.574, 0.032, -0.291], [0.032, 11.665, -0.038], [-0.258, -0.028, 11.181]], "positions_angstrom": {"O1": [0.52, 10.68, 10.92], "O2": [9.91, 9.44, 11.04], "O3": [12.0, 6.35, 7.0], "O4": [8.89, 9.52, 8.34], "O5": [4.93, 3.18, 3.25], "O6": [6.46, -0.12, 7.55], "O7": [4.6, 9.56, 8.52], "O8": [0.68, 1.21, 1.85], "O9": [9.01, 0.64, 2.84], "O10": [11.09, 11.69, 1.12], "O11": [9.61, 11.72, 9.86], "O12": [-0.22, 10.76, 5.29], "O13": [4.66, 12.08, 9.46], "O14": [1.42, 6.63, 9.07], "O15": [10.98, 7.54, 3.97], "O16": [11.36, 1.47, 5.53], "O17": [5.61, 6.87, 1.09], "O18": [7.03, 4.69, 2.58], "O19": [1.68, 0.6, 4.21], "O20": [7.21, 0.38, 4.92], "O21": [8.12, 9.42, 5.86], "O22": [4.59, 0.65, 3.87], "O23": [3.28, 0.11, 6.55], "O24": [2.53, 8.53, 4.22], "O25": [6.28, 4.88, 5.24], "O26": [0.02, 3.37, 7.54], "O27": [4.79, 9.3, 2.68], "O28": [5.61, 9.98, 0.07], "O29": [5.69, 5.47, 7.79], "O30": [7.09, 2.93, 7.93], "O31": [1.32, 0.84, 9.11], "O32": [3.72, 7.37, 7.41], "O33": [8.34, 7.42, 3.87], "O34": [7.58, 5.13, 9.59], "O35": [7.89, 8.66, 1.48], "O36": [6.65, 11.11, 2.4], "O37": [5.49, 1.29, 0.87], "O38": [0.52, 7.61, 2.52], "O39": [2.51, 8.98, 1.06], "O40": [3.1, 2.18, 10.62], "O41": [5.11, 4.01, 11.7], "O42": [0.84, 6.34, 4.96], "O43": [9.68, 4.63, 2.77], "O44": [0.65, 10.22, 2.67], "O45": [10.0, 9.7, 2.61], "O46": [5.34, 10.16, 5.55], "O47": [10.81, 9.16, 6.41], "O48": [1.93, 9.74, 8.71], "O49": [10.05, 4.81, 7.82], "O50": [2.04, 5.76, 11.63], "O51": [7.14, 1.06, 10.08], "O52": [2.51, 4.11, 2.59], "O53": [10.71, 2.78, 1.19], "O54": [10.77, 4.08, 5.16], "O55": [1.33, 8.16, 6.81], "O56": [4.98, 7.26, 4.18], "O57": [8.3, 6.22, 0.66], "O58": [10.3, 7.45, 8.75], "O59": [10.53, 5.27, -0.52], "O60": [3.19, 4.52, 9.29], "O61": [9.31, 2.81, 9.74], "O62": [8.18, 2.91, 4.42], "O63": [10.93, 11.56, 7.61], "O64": [2.87, 2.57, 7.71], "O65": [3.0, 2.61, 5.1], "O66": [12.52, 3.76, 3.04], "O67": [0.62, 3.38, 0.46], "Te68": [6.67, 8.85, 4.73], "Te69": [9.38, 10.82, 1.13], "Te70": [9.65, 7.74, 2.56], "Te71": [0.66, 9.06, 1.11], "Te72": [5.09, 2.16, 10.44], "Te73": [8.06, 4.77, 4.2], "Te74": [10.74, 3.15, 3.32], "Te75": [2.0, 1.42, 6.29], "Te76": [3.09, 9.16, 7.18], "Te77": [2.12, -0.57, 10.08], "Te78": [0.92, 4.69, 1.84], "Te79": [2.96, 6.22, 10.08], "Te80": [5.95, 10.69, 9.18], "Te81": [5.45, 0.39, 5.89], "Te82": [9.3, 8.22, 6.93], "Te83": [7.28, 1.23, 3.2], "Te84": [7.06, 7.59, 0.18], "Te85": [10.67, 11.23, 5.78], "Te86": [1.27, 6.26, 6.94], "Te87": [11.96, 1.75, 0.25], "Te88": [10.88, 2.98, 6.72], "Te89": [5.0, 6.13, 6.02], "Te90": [8.67, 4.44, 11.09], "Te91": [3.6, 7.85, 2.86], "Te92": [8.45, 1.45, 8.8], "Te93": [0.02, 11.86, 3.44], "Te94": [11.26, 5.83, 8.82], "Te95": [3.37, 2.03, 3.28], "Te96": [0.31, 8.09, 4.4], "Te97": [7.46, 4.74, 7.73], "Te98": [5.14, 4.82, 2.17], "Te99": [10.5, 10.14, 9.27], "Te100": [1.91, 2.93, 9.31], "Te101": [4.96, 10.93, 1.55], "H102": [6.36, 7.55, 6.19]}}, "gap_in_hse06_ev": 3.88, "gap_in_r2scan_ev": 3.06, "levels": [{"charges": "+1/0", "above_valence_edge_in_hse06_ev": 2.57, "below_conduction_edge_in_hse06_ev": 1.31, "above_valence_edge_in_r2scan_ev": 1.98, "notes_on_hse06": ["Here the spin changes on the atoms beside the H, and hardly on the H itself."]}, {"charges": "0/−1", "above_valence_edge_in_hse06_ev": 0.91, "below_conduction_edge_in_hse06_ev": 2.96, "above_valence_edge_in_r2scan_ev": 0.57, "notes_on_hse06": ["Here the spin changes on the atoms beside the H, and hardly on the H itself."]}, {"charges": "+1/−1", "above_valence_edge_in_hse06_ev": 1.74, "below_conduction_edge_in_hse06_ev": 2.14, "above_valence_edge_in_r2scan_ev": 1.27}], "vertical_levels": [{"from_charge": "0", "to_charge": "+1", "above_valence_edge_in_hse06_ev": 0.21, "below_conduction_edge_in_hse06_ev": 3.66}, {"from_charge": "0", "to_charge": "−1", "above_valence_edge_in_hse06_ev": 3.06, "below_conduction_edge_in_hse06_ev": 0.82}, {"from_charge": "−1", "to_charge": "0", "above_valence_edge_in_hse06_ev": 0.08, "below_conduction_edge_in_hse06_ev": 3.8}], "u_by_charge_in_hse06_ev": {"0": -1.65}, "states_in_hse06": [{"charge": "+1", "unpaired_electrons": 0, "lowest_of_the_charges_tried_at_fermi_levels": "below 1.74 eV", "formation_energy_in_hse06_ev": 0.12, "formation_energy_in_r2scan_ev": 0.9, "correction_included_in_hse06_ev": 0.0, "bonds_of_the_added_H": "O at 1.00 Å", "other_minima": [{"uncorrected_energy_over_this_in_hse06_ev": -0.42, "unpaired_electrons": 0, "carriers": "some trapped elsewhere in the film"}], "unpaired_electrons_tried_in_either_method": [0], "starts": {"HSE06": 2, "r²SCAN": 12}, "largest_force_ev_per_angstrom": 0.029, "relaxed_positions_of_atoms_that_moved_over_0.15_angstrom": {"O1": [0.7, 10.41, 10.96], "O7": [4.79, 9.4, 8.52], "O9": [9.02, 0.76, 2.74], "O12": [-0.39, 10.67, 5.18], "O15": [11.28, 7.63, 3.64], "O18": [6.87, 4.76, 2.76], "O21": [7.57, 8.99, 6.15], "O23": [3.35, -0.01, 6.45], "O24": [2.84, 8.72, 4.29], "O25": [6.44, 4.56, 5.75], "O26": [0.1, 3.25, 7.48], "O27": [4.99, 9.41, 2.56], "O28": [5.71, 10.14, -0.03], "O29": [5.74, 5.52, 8.02], "O31": [1.32, 0.61, 9.12], "O32": [3.68, 7.14, 7.62], "O33": [8.61, 7.76, 4.0], "O36": [6.7, 11.28, 2.28], "O38": [1.07, 7.59, 2.63], "O39": [2.71, 9.04, 1.25], "O40": [3.07, 2.04, 10.57], "O41": [4.96, 4.04, 11.75], "O44": [0.52, 10.13, 2.61], "O46": [5.41, 10.24, 5.29], "O47": [10.53, 9.1, 6.17], "O48": [2.15, 9.6, 8.74], "O49": [10.16, 4.7, 7.85], "O56": [5.81, 7.74, 4.29], "O60": [3.0, 4.38, 9.29], "O63": [10.9, 11.43, 7.54], "O64": [2.82, 2.37, 7.72], "Te68": [6.93, 9.29, 4.39], "Te70": [9.69, 7.88, 2.51], "Te71": [0.81, 8.95, 1.15], "Te75": [2.0, 1.25, 6.27], "Te76": [3.26, 8.96, 7.25], "Te77": [2.23, -0.68, 10.08], "Te82": [9.18, 8.11, 6.93], "Te89": [4.73, 5.61, 6.35], "Te91": [3.66, 8.09, 2.79], "Te96": [0.49, 8.1, 4.42], "Te100": [1.83, 2.75, 9.28], "Te101": [5.02, 11.08, 1.45], "H102": [5.6, 7.29, 5.15]}}, {"charge": "0", "unpaired_electrons": 1, "carriers": "on or beside the defect", "formation_energy_in_hse06_ev": 2.68, "formation_energy_in_r2scan_ev": 2.88, "bonds_of_the_added_H": "Te at 1.67 Å", "atoms_with_most_spin": [{"atom": "Te68", "spin": 0.61, "from_the_added_atom_angstrom": 2.9, "bonds": "O at 1.90, O at 2.01, O at 2.33 Å"}, {"atom": "O21", "spin": 0.11, "from_the_added_atom_angstrom": 2.9, "bonds": "Te at 1.90, Te at 2.01 Å"}], "other_minima": [{"uncorrected_energy_over_this_in_hse06_ev": -0.44, "unpaired_electrons": 1, "carriers": "some trapped elsewhere in the film"}, {"uncorrected_energy_over_this_in_hse06_ev": -0.21, "unpaired_electrons": 1, "carriers": "some trapped elsewhere in the film"}], "unpaired_electrons_tried_in_either_method": [1], "starts": {"HSE06": 3, "r²SCAN": 19}, "largest_force_ev_per_angstrom": 0.027, "relaxed_positions_of_atoms_that_moved_over_0.15_angstrom": {"O7": [4.8, 9.42, 8.39], "O15": [11.3, 7.72, 3.78], "O20": [7.22, 0.53, 4.88], "O21": [7.83, 9.35, 6.24], "O24": [2.88, 8.39, 4.41], "O25": [6.33, 4.71, 5.4], "O27": [5.01, 9.17, 2.76], "O29": [5.58, 5.25, 7.84], "O32": [3.59, 7.3, 7.52], "O33": [8.64, 7.8, 4.1], "O37": [5.38, 1.17, 0.84], "O38": [0.98, 7.68, 2.55], "O39": [2.59, 9.11, 0.84], "O41": [5.34, 3.82, 11.64], "O45": [10.05, 9.84, 2.59], "O46": [5.42, 10.35, 5.41], "O47": [10.67, 9.12, 6.36], "O48": [2.11, 9.69, 8.85], "O56": [4.99, 6.65, 4.0], "Te68": [6.92, 9.29, 4.58], "Te70": [9.76, 7.91, 2.63], "Te81": [5.44, 0.54, 5.85], "Te89": [4.91, 5.87, 6.01], "Te91": [3.79, 7.72, 2.96], "Te96": [0.59, 8.18, 4.38], "Te98": [5.14, 4.81, 1.98], "H102": [5.87, 7.22, 6.23]}}, {"charge": "−1", "unpaired_electrons": 0, "carriers": "on or beside the defect", "lowest_of_the_charges_tried_at_fermi_levels": "above 1.74 eV", "formation_energy_in_hse06_ev": 3.6, "formation_energy_in_r2scan_ev": 3.45, "correction_included_in_hse06_ev": 0.06, "bonds_of_the_added_H": "O at 0.97 Å", "shortest_new_or_shortened_unbridged_contacts_between_the_films_cations": ["Te79–Te89 at 2.80 Å"], "unpaired_electrons_tried_in_either_method": [0, 2], "starts": {"HSE06": 1, "r²SCAN": 25}, "largest_force_ev_per_angstrom": 0.041, "relaxed_positions_of_atoms_that_moved_over_0.15_angstrom": {"O1": [0.57, 9.86, 10.54], "O2": [9.72, 9.5, 10.98], "O3": [12.14, 6.71, 6.97], "O4": [8.72, 9.42, 8.35], "O5": [4.52, 3.31, 3.56], "O6": [6.26, 0.14, 7.47], "O8": [0.7, 0.9, 1.76], "O9": [8.96, 0.94, 2.55], "O10": [11.01, 11.75, 0.96], "O12": [-0.32, 10.64, 5.33], "O14": [1.41, 5.44, 8.68], "O15": [11.24, 8.17, 3.64], "O16": [11.09, 1.31, 5.44], "O18": [6.77, 4.64, 2.93], "O20": [7.35, 0.49, 4.84], "O21": [7.85, 9.47, 6.0], "O22": [4.26, 0.67, 3.58], "O23": [3.56, -0.08, 6.45], "O24": [2.93, 8.69, 4.16], "O25": [6.85, 4.65, 5.82], "O26": [0.37, 2.63, 7.29], "O27": [4.99, 9.38, 2.45], "O28": [5.9, 10.28, 0.0], "O29": [5.97, 5.8, 8.12], "O30": [7.09, 3.04, 8.03], "O31": [0.97, 0.79, 9.79], "O32": [2.44, 8.07, 8.93], "O33": [8.62, 7.86, 3.98], "O34": [7.64, 5.03, 9.82], "O36": [6.62, 11.35, 2.42], "O37": [5.62, 1.38, 0.92], "O38": [1.1, 7.44, 2.62], "O39": [2.57, 9.1, 1.21], "O40": [3.02, 2.01, 10.85], "O41": [4.87, 3.93, 11.98], "O42": [0.34, 6.27, 4.7], "O43": [10.07, 4.77, 2.86], "O44": [0.52, 9.94, 2.87], "O45": [9.77, 9.99, 2.49], "O46": [5.48, 10.3, 5.25], "O47": [10.59, 9.04, 6.38], "O48": [2.02, 10.52, 8.23], "O49": [11.03, 4.51, 8.03], "O50": [1.2, 6.85, 11.19], "O51": [7.09, 1.04, 9.94], "O52": [2.52, 4.71, 2.21], "O53": [10.96, 2.84, 1.26], "O54": [11.12, 3.98, 5.31], "O55": [2.27, 6.8, 6.37], "O56": [6.0, 7.78, 4.66], "O57": [8.4, 6.16, 0.89], "O58": [10.02, 7.22, 8.48], "O59": [10.67, 5.38, -0.57], "O60": [3.4, 4.08, 9.52], "O62": [8.48, 3.0, 4.32], "O63": [10.74, 11.44, 7.51], "O64": [2.83, 1.99, 8.02], "O65": [2.81, 2.38, 5.4], "O66": [12.79, 3.71, 3.05], "O67": [0.79, 3.31, 0.54], "Te68": [7.0, 9.39, 4.32], "Te69": [9.28, 11.02, 0.93], "Te70": [9.67, 8.04, 2.45], "Te71": [0.8, 8.38, 0.83], "Te72": [4.91, 2.32, 10.58], "Te74": [10.89, 3.22, 3.36], "Te75": [2.0, 1.03, 6.55], "Te76": [3.18, 9.07, 7.52], "Te77": [1.98, -0.72, 10.13], "Te78": [0.74, 4.75, 1.81], "Te79": [2.99, 6.13, 9.41], "Te80": [6.01, 10.92, 9.26], "Te82": [9.06, 8.16, 6.9], "Te83": [7.32, 1.44, 3.21], "Te84": [7.14, 7.42, 0.22], "Te85": [10.53, 11.08, 5.69], "Te86": [0.84, 5.58, 6.39], "Te88": [11.12, 2.76, 6.76], "Te89": [4.26, 6.15, 6.93], "Te90": [8.88, 4.49, 11.16], "Te91": [3.6, 8.12, 2.57], "Te92": [8.39, 1.59, 8.72], "Te93": [-0.02, 11.62, 3.41], "Te94": [11.51, 6.11, 8.81], "Te95": [3.0, 2.02, 3.5], "Te96": [0.51, 8.22, 4.29], "Te97": [7.53, 4.85, 7.81], "Te98": [4.86, 4.8, 2.41], "Te99": [10.33, 10.1, 9.18], "Te100": [1.91, 2.84, 9.47], "Te101": [5.01, 11.16, 1.45], "H102": [5.21, 8.05, 5.15]}}]}